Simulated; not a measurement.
{"fragment": "Al(CH3)2BrCl", "formula": "AlC2H6BrCl", "face": "γ-TiAl(110)", "about": "Part of a network of reactions for the thermal atomic layer deposition of TiAl on itself. The slab was cut from the crystal at rev-vdW-DF2's lattice (a = 2.808, c = 4.064 Å), and is 8.4 Å thick, with its lowest 57% of atoms held and Al outermost. Its indices are those of the usual four-atom cell, whose a is √2 times that one. In rev-vdW-DF2 it had the lowest surface energy, by only 1 to 3%, of 8 endings of 5 low-index faces that aren't polar, each in its smallest cell, at chemical potentials midway between those of the film's equilibria with its two neighbouring solids. In rev-vdW-DF2's tests of this slab with Cl, CO and an adatom, a finer k-mesh than the energies' moved an energy of adsorption by up to 0.02 eV (1.3%), a wider cell (where the site was the same) by 0.02 eV (1.4%), and more held layers by 0.09 eV (6.0%), where the percentages are of those energies' mean size. The film is taken to be this form of the crystal, though it may grow in another, or be amorphous. The clean slab has no moment in rev-vdW-DF2, but r²SCAN+rVV10 has a magnetic state that is 5 meV an atom lower, which isn't used.", "method": "Plane-wave PAW DFT. rev-vdW-DF2 made the structures and vibrations, from starts that learned potentials proposed, and r²SCAN+rVV10, optB88-vdW and RPBE are single points on those structures. optB88-vdW is close kin to rev-vdW-DF2, so their agreement shows little, and RPBE has no dispersion, so it binds large fragments too weakly. A star marks what is adsorbed. Each fragment is alone in its cell on a clean face, where a film that grows is crowded and rough. Energies are electronic, with no zero-point energy unless they say so. The slab is Al48Ti36, with its lowest 48 atoms held, in a cell of 1.37 nm² by 27.5 Å, with a dipole correction. Its k-mesh is 2×2 shifted for structures and 3×3 for energies, which are extrapolated from a Gaussian smearing of 0.2 eV. Each energy had a search for lower electronic states. rev-vdW-DF2's also tested for a magnet, and the other methods have spin only where it found one. Free molecules and solids were relaxed in rev-vdW-DF2 too, in cells and meshes of their own, and each method has one cutoff for them and the slab. Atoms count as bonded within 1.22 times the sum of their covalent radii plus 0.1 Å, and hollows of different stacking aren't told apart. Wavenumbers are with the slab held still, so by the reduced mass the stretch of a bond to one of its atoms is too low, by up to about half where that atom is much the lighter.", "search": "The learned potential PET-MAD relaxed 112 starts, which were made by docking it at random sites. It then tried 96 changes to the lowest. Another learned potential relaxed 144 more starts. DFT relaxed 5 of the proposed structures.", "known_errors": ["Against 9 binding energies of H, O and small molecules on Ru, Rh and Ir, derived from measurements, the mean absolute error was 0.33 eV (29% of the mean size) in rev-vdW-DF2, 0.49 (43%) in r²SCAN+rVV10, 0.33 (29%) in optB88-vdW and 0.29 (25%) in RPBE. In rev-vdW-DF2, all of them were too strong. RPBE's error is mostly that of NH₃ and two alkanes, which it binds too weakly or not at all. In rev-vdW-DF2, 7 differences between them of over 0.2 eV (0.61 on average) were 25% off, and 100% had the right sign. So rev-vdW-DF2 missed our pass mark (0.2 eV and 25%, with differences under 50% off and 85% right in sign). Trends between faces are barely tested. No measured case had a halogen, a precursor or a large ligand, or was on Mo or a compound.", "In all 26 whole reactions that were checked against tabulated enthalpies (of metal halides, carbonyls and RuO₄), all four methods put the way from the gaseous precursor to the film too far uphill, by a mean 1.6 to 1.9 eV a molecule (47% to 57% of the mean size). Their spread doesn't show this error, and how it's shared among the steps is unknown.", "A random 75 early fragments were searched again, about three times as hard and from another seed. In rev-vdW-DF2 that found a state over 0.1 eV lower (3% of a mean formation energy) in 6 of them, by at most 0.8 eV. The larger ones among them had had about 50 to 65 starts on PET-MAD, where later ones have 112."], "first_starts_that_became_something_else_on_PET-MAD": {"Al(CH3)2Cl* + Br*": 33, "Al(CH3)2Br* + Cl*": 19, "Al(CH3)2* + Br* + Cl*": 3}, "formation_energy_eV": {"reaction": "Al(solid) + HBr(g) + 2 CH4(g) + HCl(g) → Al(CH3)2BrCl* + 2 H2(g)", "rev-vdW-DF2": -2.49, "r²SCAN+rVV10": -2.53, "optB88-vdW": -2.89, "RPBE": -1.5, "range": "1.39 eV, 59% of their mean size (0.40 eV without RPBE)", "signs": "agree"}, "in_rev-vdW-DF2": {"bonded": "Br to 1 Al; Cl to 1 Al", "bonds_to_the_slab_Å": {"Br2–Al(s)": [2.58], "Cl11–Al(s)": [2.41]}, "own_bonds_Å": {"Al1–Br2": 2.49, "Al1–C3": 1.96, "Al1–C7": 1.95, "Al1–Cl11": 2.32}, "bader_charge_e": -0.92, "bader_charges_e": {"Al1": 2.27, "Br2": -0.83, "C3": -0.72, "C7": -0.71, "Cl11": -0.89}, "work_function_eV": {"clean": 4.29, "with_it": 4.61}, "largest_move_of_a_slab_atom_Å": 0.21, "poses_and_their_eV_above_it_on_the_structures_mesh": [["Br to 1 Al; Cl to 1 Al", 0.0], ["Br to 1 Al; Cl to 1 Al", 0.02]], "structure_Å": "Al1 0.00 0.00 3.76; Br2 2.06 -0.98 2.75; C3 -0.01 1.92 3.40; H4 0.81 2.42 3.95; H5 0.12 2.17 2.34; H6 -0.96 2.38 3.73; C7 -0.09 -0.82 5.53; H8 -0.08 -1.92 5.48; H9 -1.02 -0.53 6.06; H10 0.75 -0.51 6.16; Cl11 -1.74 -0.98 2.59; Al(s) 2.11 -0.82 0.18; Al(s) -1.79 -0.81 0.19"}, "run_times": ["a search for a fragment's poses with the learned potential PET-MAD (95 atoms): 1,565 s on 16 vCPUs (Intel Xeon).", "relaxations with a learned potential, and not DFT (95 atoms): 23 s on one shared H100.", "rev-vdW-DF2 relaxation of a slab, 6 runs (84 to 95 atoms): 24 to 405 s each on 16 vCPUs (AMD EPYC, Intel Xeon).", "rev-vdW-DF2 single point on a slab, with a search for lower electronic states, 3 runs (84 to 95 atoms): 22 to 447 s each on 16 vCPUs (AMD EPYC, Intel Xeon).", "r²SCAN+rVV10 single point on a slab, with a search for lower electronic states, 2 runs (84 to 95 atoms): 122 to 669 s each on 16 vCPUs (AMD EPYC, Intel Xeon).", "optB88-vdW single point on a slab, with a search for lower electronic states, 2 runs (84 to 95 atoms): 37 to 63 s each on 16 vCPUs (AMD EPYC, Intel Xeon).", "RPBE single point on a slab, with a search for lower electronic states, 2 runs (84 to 95 atoms): 27 to 45 s each on 16 vCPUs (AMD EPYC).", "rev-vdW-DF2 force constants of an adsorbate by finite differences in the DFT code, 2 runs (95 atoms): 591 to 792 s each on 16 vCPUs (AMD EPYC, Intel Xeon)."]}